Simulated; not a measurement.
{"formula": "Ac2TeSF2", "space_group": "P-3m1", "property": "band gap", "method": {"name": "HSE06, without phonons or spin–orbit coupling, but for the values that name the coupling", "program": "dft", "known_error": "In our tests on 150 semiconductors to which it gave 1 to 4 eV, HSE06 missed the measured gap by 0.3 eV on average, and was up to about 1 eV too narrow in ionic ones."}, "notes": ["The change that spin–orbit coupling makes to the gap is from HSE06 made self-consistent with it.", "In our tests on 16 gaps under 4 eV, HSE06 with the coupling was 0.2 eV narrower than measured on average, and it can be 1 eV narrower in an ionic crystal."], "structure": {"cell": {"a": 4.397, "c": 8.586}, "sites": [["Ac", "2d", "1/3", "2/3", 0.2734], ["Te", "1a", 0, 0, 0], ["S", "1b", 0, 0, 0.5], ["F", "2d", "1/3", "2/3", 0.7225]], "relaxed_in": "r²SCAN", "starting_structure": "a calculated one from the Alexandria database"}, "values": {"band_gap_eV": 2.33, "gap_type": "direct", "valence_top_at": "Γ", "conduction_bottom_at": "Γ", "least_direct_gap_eV": 2.33, "band_gap_with_spin_orbit_eV": 2.02, "least_direct_gap_with_spin_orbit_eV": 2.02}, "ground_state": {"method": "r²SCAN", "program": "dft", "energy_above_hull_meV_per_atom": 8, "band_gap_eV": 1.98, "band_gap_with_spin_orbit_eV": 1.7, "magnetic_order": "none"}, "run_times": {"this_property": ["HSE06 single point with band energies (6 atoms, 81 k-points, bands at 2 k-points): 20 s on 16 vCPUs (Intel Xeon).", "HSE06 single point (6 atoms, 36 k-points): 16 s on 16 vCPUs (Intel Xeon).", "HSE06+SOC single point (6 atoms, 36 k-points): 3.6 min on 16 vCPUs (Intel Xeon).", "Together these used 67 vCPU-minutes."]}}